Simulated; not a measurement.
{"material": "amorphous Sn₇₄In₁₉Si₇ oxide", "family": "amorphous oxide semiconductors", "design": {"base": "Sn", "second": "In", "second_percent": 19, "third": "Si", "third_percent": 7, "fourth": null, "fourth_percent": 0}, "nominal_atomic_percent": {"In": 6.54, "O": 65.58, "Si": 2.41, "Sn": 25.47}, "method": "One cell of this glass, which learned potentials quenched from the melt and DFT then relaxed. One cell's values scatter about the glass's. Springs kept the hot anions from pairing. So fast a quench leaves more disorder than a real glass has, and the composition may really crystallise or unmix. VASP then calculated the cells in r²SCAN+rVV10 at one k-point, without spin. A cell counts as relaxed if no force is over 0.15 eV/Å. A learned potential proposes how the ions follow a strain or a field, and directions in which it slides are pinned. That can leave one cell's modulus a fifth too high. The moduli are Voigt's averages, an upper bound. Neighbours are counted within 1.32 times the cation's usual distance to its three nearest anions, and their means are over the cations. The mean bond length averages each kind of bond's median. The formation energy is from the elements' crystals and molecules, whose runs had their own cutoff and k-meshes, with no correction. The electrons' responses are plain r²SCAN's. ε∞ is from our DFT code, by perturbation theory on a 3×3×3 mesh, with the cells as VASP had relaxed them. The ions' part of κ is VASP's, with Born charges from a finite field at one k-point. The spectrum is VASP's, of independent electrons on a 3×3×3 mesh, with the empty bands raised by HSE06's shift. Tauc's line is fitted where α is 30,000 to 200,000 per cm, and no gap is given where it ends well below the cells' lowest transitions. The index is at 633 nm, from our DFT code's ε∞, with that spectrum's dispersion.", "check_against_measurements": {"summary": "Against measurements on dense films and bulk glasses of oxides and oxynitrides, this method's mean error, and its root-mean-square error in a change, were: density 1% low and 5% (45 cases); Young's modulus 18% low and 21% (29 cases); index 1% high and 3% (34 cases); dielectric constant κ 3% low and 37% (76 cases); Tauc gap 13% low and 23% (31 cases, and 1 with no value). Over amorphous materials of all sorts, they were 1% high and 2% for 50 bond lengths, and 1% high and 13% for 53 coordination numbers. No formation energy or thermal conductivity was compared. Those cases had ε∞ from VASP's finite field at one k-point, so the index and κ with our DFT code's ε∞ haven't been compared with measurements.", "properties": {"density": {"bar": "met", "least_change_taken_as_resolved": "12%"}, "Young's modulus": {"bar": "missed, with an error in a change of 21% (23% among films), against a bar of 11% and 64% for predicting no change", "least_change_taken_as_resolved": "26%"}, "refractive index": {"bar": "missed, with an error in a change of 4.1% among films, against a bar of 3.5% and 19% for predicting no change", "least_change_taken_as_resolved": "7%"}, "dielectric constant κ": {"bar": "missed, with an error in a change of 37% (45% among films), against a bar of 15% and 90% for predicting no change", "least_change_taken_as_resolved": "57%"}, "mean bond length": {"bar": "missed, with an error in a change of 2.7% among films, against a bar of 2% and 22% for predicting no change", "least_change_taken_as_resolved": "4%"}, "mean coordination number": {"bar": "missed, with an error in a change of 13% (15% among films), against a bar of 10% and 69% for predicting no change", "least_change_taken_as_resolved": "17%"}}}, "atoms_in_the_cell": {"In": 8, "O": 68, "Si": 2, "Sn": 26}, "density_g_per_cm3": 6.307, "youngs_modulus_gpa": 112.85, "mean_coordination": 5.667, "mean_bond_length_angstrom": 2.06, "formation_energy_ev_per_atom": -1.801, "static_dielectric_constant": 13.32, "refractive_index": 2.1, "bulk_modulus_gpa": 117.151, "shear_modulus_gpa": 42.125, "electronic_dielectric_constant": 4.19, "hse06_gap_between_levels_at_gamma_ev": 2.385, "failures": [], "structure_from_the_learned_potential": {"cubic_cell_side_angstrom": 11.093, "positions_angstrom": {"In": [[6.207, 8.63, 5.312], [7.859, 9.074, 2.005], [7.319, 5.52, 3.513], [3.421, 1.618, 4.981], [3.492, 4.147, 7.84], [10.959, 9.662, 1.195], [0.023, 10.222, 8.041], [8.993, 1.068, 10.395]], "O": [[5.442, 9.978, 3.864], [11.039, 3.678, 10.971], [10.833, 0.64, 9.524], [0.112, 8.56, 3.006], [6.81, 3.949, 7.401], [6.144, 10.311, 1.203], [7.291, 7.031, 2.033], [0.49, 6.189, 9.304], [4.901, 5.052, 1.693], [2.433, 5.967, 2.169], [9.343, 8.389, 0.613], [9.293, 1.936, 1.126], [0.78, 9.791, 6.108], [3.746, 0.01, 6.364], [2.669, 3.513, 4.118], [4.745, 5.697, 7.893], [2.5, 3.061, 0.214], [10.733, 3.387, 5.897], [9.642, 5.747, 7.263], [4.472, 2.693, 6.588], [6.048, 9.146, 9.166], [2.548, 9.258, 4.429], [6.4, 4.238, 10.614], [4.159, 10.979, 9.896], [5.805, 6.957, 10.72], [2.133, 7.482, 6.976], [7.97, 4.316, 5.15], [3.549, 7.961, 9.901], [0.847, 6.569, 4.829], [5.396, 1.746, 4.31], [4.601, 7.481, 2.669], [8.769, 6.103, 10.108], [7.968, 9.303, 4.095], [8.481, 2.33, 8.768], [4.548, 2.921, 9.359], [3.09, 8.933, 1.087], [1.138, 10.895, 2.288], [7.444, 9.797, 6.611], [10.831, 2.975, 8.348], [0.925, 2.565, 2.225], [4.589, 2.054, 1.409], [6.873, 1.557, 10.805], [1.85, 4.948, 6.613], [2.308, 1.788, 8.101], [3.625, 0.303, 2.83], [4.684, 8.517, 6.819], [7.101, 7.165, 7.944], [8.298, 4.647, 1.75], [6.048, 0.926, 8.357], [9.839, 8.586, 8.555], [3.497, 6.286, 5.01], [1.401, 1.185, 4.742], [1.875, 0.522, 10.947], [0.213, 6.378, 0.826], [8.103, 10.383, 9.834], [9.979, 0.126, 3.967], [10.929, 4.797, 3.128], [7.119, 6.795, 5.204], [9.748, 2.478, 3.369], [9.216, 10.75, 1.614], [3.382, 5.472, 10.729], [0.677, 8.952, 10.523], [7.843, 1.694, 5.894], [7.651, 0.925, 3.199], [5.567, 4.495, 4.224], [9.748, 0.239, 6.811], [1.789, 4.103, 9.082], [2.109, 10.02, 8.361]], "Si": [[9.207, 1.04, 2.609], [2.103, 6.387, 5.807]], "Sn": [[4.084, 0.981, 8.105], [2.408, 1.407, 1.577], [5.061, 7.441, 8.632], [6.329, 3.083, 5.525], [7.369, 5.865, 0.342], [8.407, 10.916, 5.225], [7.771, 5.661, 6.742], [2.578, 9.698, 10.294], [1.145, 2.152, 9.691], [0.575, 3.005, 4.168], [5.713, 0.722, 2.608], [10.285, 7.393, 10.252], [0.655, 6.633, 2.867], [4.108, 7.018, 0.75], [6.6, 2.811, 9.128], [3.817, 5.114, 3.457], [0.753, 10.341, 4.193], [9.511, 2.212, 7.023], [6.14, 10.857, 10.264], [7.897, 8.998, 8.373], [10.086, 3.688, 1.664], [4.491, 3.711, 0.205], [3.822, 9.303, 2.93], [2.79, 9.296, 6.532], [1.422, 5.09, 10.85], [0.191, 4.822, 7.761]]}}, "structure_relaxed_by_dft": {"cubic_cell_side_angstrom": 11.067, "positions_angstrom": {"In": [[6.191, 8.607, 5.295], [7.831, 9.051, 1.998], [7.318, 5.5, 3.51], [3.406, 1.607, 4.97], [3.5, 4.148, 7.816], [10.919, 9.656, 1.176], [0.022, 10.19, 8.008], [8.974, 1.041, 10.404]], "O": [[5.437, 9.985, 3.861], [11.017, 3.653, 10.937], [10.798, 0.618, 9.496], [0.105, 8.551, 2.986], [6.805, 3.925, 7.399], [6.104, 10.276, 1.208], [7.289, 7.01, 2.036], [0.496, 6.156, 9.27], [4.899, 5.031, 1.697], [2.448, 5.991, 2.174], [9.316, 8.354, 0.608], [9.275, 1.952, 1.132], [0.769, 9.745, 6.081], [3.741, 0.005, 6.346], [2.666, 3.514, 4.113], [4.772, 5.677, 7.859], [2.504, 3.069, 0.23], [10.707, 3.396, 5.896], [9.625, 5.744, 7.236], [4.459, 2.681, 6.578], [6.018, 9.126, 9.141], [2.548, 9.242, 4.404], [6.385, 4.23, 10.583], [4.136, 10.957, 9.887], [5.792, 6.945, 10.701], [2.143, 7.458, 6.977], [7.965, 4.291, 5.148], [3.532, 7.938, 9.882], [0.857, 6.578, 4.816], [5.377, 1.757, 4.295], [4.633, 7.485, 2.651], [8.754, 6.073, 10.081], [7.956, 9.274, 4.089], [8.456, 2.289, 8.762], [4.528, 2.901, 9.338], [3.063, 8.922, 1.092], [1.11, 10.9, 2.272], [7.433, 9.77, 6.601], [10.786, 2.979, 8.339], [0.931, 2.6, 2.227], [4.584, 2.045, 1.4], [6.842, 1.545, 10.805], [1.863, 4.93, 6.574], [2.271, 1.745, 8.067], [3.6, 0.314, 2.825], [4.674, 8.49, 6.796], [7.089, 7.141, 7.941], [8.276, 4.624, 1.744], [6.031, 0.913, 8.341], [9.815, 8.558, 8.529], [3.514, 6.297, 4.993], [1.381, 1.186, 4.738], [1.863, 0.531, 10.917], [0.228, 6.339, 0.818], [8.079, 10.343, 9.825], [9.943, 0.112, 3.939], [10.884, 4.814, 3.14], [7.119, 6.781, 5.194], [9.733, 2.475, 3.378], [9.171, 10.742, 1.58], [3.384, 5.461, 10.696], [0.676, 8.917, 10.496], [7.807, 1.68, 5.889], [7.627, 0.932, 3.194], [5.561, 4.491, 4.231], [9.746, 0.249, 6.769], [1.804, 4.071, 9.045], [2.107, 9.987, 8.337]], "Si": [[9.183, 1.047, 2.604], [2.116, 6.38, 5.79]], "Sn": [[4.064, 0.977, 8.09], [2.386, 1.414, 1.574], [5.042, 7.423, 8.61], [6.311, 3.072, 5.521], [7.354, 5.851, 0.342], [8.382, 10.894, 5.211], [7.749, 5.645, 6.736], [2.564, 9.673, 10.271], [1.123, 2.134, 9.656], [0.571, 3.012, 4.172], [5.697, 0.737, 2.597], [10.27, 7.365, 10.22], [0.656, 6.632, 2.854], [4.092, 7.007, 0.75], [6.584, 2.791, 9.12], [3.818, 5.103, 3.454], [0.742, 10.317, 4.173], [9.473, 2.212, 7.014], [6.114, 10.822, 10.248], [7.874, 8.97, 8.359], [10.076, 3.693, 1.665], [4.487, 3.698, 0.205], [3.83, 9.293, 2.915], [2.785, 9.273, 6.508], [1.428, 5.056, 10.805], [0.199, 4.806, 7.715]]}}, "run_times": ["r²SCAN response to a field in our DFT code, 4 runs (96 to 104 atoms): 26 to 34 s each on one H100."]}